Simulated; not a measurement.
{"material": "amorphous Sn₆₃In₂₁Ga₁₆ oxide", "family": "amorphous oxide semiconductors", "design": {"base": "Sn", "second": "In", "second_percent": 21, "third": "Ga", "third_percent": 16, "fourth": null, "fourth_percent": 0}, "nominal_atomic_percent": {"Ga": 5.68, "In": 7.46, "O": 64.48, "Sn": 22.38}, "method": "One cell of this glass, which learned potentials quenched from the melt and DFT then relaxed. One cell's values scatter about the glass's. Springs kept the hot anions from pairing. So fast a quench leaves more disorder than a real glass has, and the composition may really crystallise or unmix. VASP then calculated the cells in r²SCAN+rVV10 at one k-point, without spin. A cell counts as relaxed if no force is over 0.15 eV/Å. A learned potential proposes how the ions follow a strain or a field, and directions in which it slides are pinned. That can leave one cell's modulus a fifth too high. The moduli are Voigt's averages, an upper bound. Neighbours are counted within 1.32 times the cation's usual distance to its three nearest anions, and their means are over the cations. The mean bond length averages each kind of bond's median. The formation energy is from the elements' crystals and molecules, whose runs had their own cutoff and k-meshes, with no correction. The electrons' responses are plain r²SCAN's. ε∞ is from our DFT code, by perturbation theory on a 3×3×3 mesh, with the cells as VASP had relaxed them. The ions' part of κ is VASP's, with Born charges from a finite field at one k-point. The spectrum is VASP's, of independent electrons on a 3×3×3 mesh, with the empty bands raised by HSE06's shift. Tauc's line is fitted where α is 30,000 to 200,000 per cm, and no gap is given where it ends well below the cells' lowest transitions. The index is at 633 nm, from our DFT code's ε∞, with that spectrum's dispersion.", "check_against_measurements": {"summary": "Against measurements on dense films and bulk glasses of oxides and oxynitrides, this method's mean error, and its root-mean-square error in a change, were: density 1% low and 5% (45 cases); Young's modulus 18% low and 21% (29 cases); index 1% high and 3% (34 cases); dielectric constant κ 3% low and 37% (76 cases); Tauc gap 13% low and 23% (31 cases, and 1 with no value). Over amorphous materials of all sorts, they were 1% high and 2% for 50 bond lengths, and 1% high and 13% for 53 coordination numbers. No formation energy or thermal conductivity was compared. Those cases had ε∞ from VASP's finite field at one k-point, so the index and κ with our DFT code's ε∞ haven't been compared with measurements.", "properties": {"density": {"bar": "met", "least_change_taken_as_resolved": "12%"}, "Young's modulus": {"bar": "missed, with an error in a change of 21% (23% among films), against a bar of 11% and 64% for predicting no change", "least_change_taken_as_resolved": "26%"}, "refractive index": {"bar": "missed, with an error in a change of 4.1% among films, against a bar of 3.5% and 19% for predicting no change", "least_change_taken_as_resolved": "7%"}, "dielectric constant κ": {"bar": "missed, with an error in a change of 37% (45% among films), against a bar of 15% and 90% for predicting no change", "least_change_taken_as_resolved": "57%"}, "mean bond length": {"bar": "missed, with an error in a change of 2.7% among films, against a bar of 2% and 22% for predicting no change", "least_change_taken_as_resolved": "4%"}, "mean coordination number": {"bar": "missed, with an error in a change of 13% (15% among films), against a bar of 10% and 69% for predicting no change", "least_change_taken_as_resolved": "17%"}}}, "atoms_in_the_cell": {"Ga": 6, "In": 8, "O": 65, "Sn": 22}, "density_g_per_cm3": 6.65, "youngs_modulus_gpa": 131.02, "mean_coordination": 5.778, "mean_bond_length_angstrom": 2.065, "formation_energy_ev_per_atom": -1.808, "static_dielectric_constant": 15.005, "refractive_index": 2.136, "bulk_modulus_gpa": 130.178, "shear_modulus_gpa": 49.172, "electronic_dielectric_constant": 4.344, "hse06_gap_between_levels_at_gamma_ev": 2.548, "failures": [], "structure_from_the_learned_potential": {"cubic_cell_side_angstrom": 10.786, "positions_angstrom": {"Ga": [[5.48, 1.264, 0.152], [3.576, 3.279, 2.364], [7.838, 1.179, 8.03], [5.034, 3.584, 7.946], [0.895, 4.017, 0.419], [6.717, 6.033, 6.437]], "In": [[6.853, 9.421, 5.526], [2.408, 1.917, 9.427], [1.128, 4.53, 7.692], [1.649, 7.966, 1.844], [7.943, 9.759, 10.487], [4.977, 0.064, 8.196], [4.318, 7.349, 4.09], [0.194, 3.006, 3.095]], "O": [[6.712, 10.683, 7.084], [8.033, 5.07, 10.18], [0.625, 8.472, 9.33], [2.147, 4.016, 9.801], [6.449, 1.39, 3.851], [1.756, 10.759, 8.877], [0.432, 6.381, 6.793], [1.415, 6.036, 0.349], [8.489, 2.583, 9.298], [0.758, 2.017, 10.725], [0.271, 9.17, 3.222], [6.618, 4.501, 7.8], [1.903, 2.611, 7.522], [6.361, 10.653, 1.283], [9.034, 3.073, 3.968], [3.907, 5.005, 8.249], [2.753, 7.061, 8.884], [9.078, 9.908, 1.553], [7.631, 9.401, 3.603], [3.343, 7.847, 0.42], [3.903, 9.484, 2.52], [10.452, 7.533, 1.346], [3.895, 4.701, 1.166], [9.224, 9.097, 7.373], [8.718, 7.746, 9.917], [9.622, 0.96, 7.386], [4.97, 6.137, 5.7], [7.621, 7.504, 5.637], [5.459, 5.889, 10.52], [5.94, 7.214, 7.892], [5.365, 7.122, 2.302], [4.735, 3.091, 6.139], [5.082, 4.045, 3.321], [7.503, 4.339, 2.132], [6.379, 8.403, 10.492], [2.339, 10.393, 4.244], [8.123, 6.738, 2.702], [0.922, 9.895, 6.319], [10.145, 7.317, 4.632], [10.744, 4.999, 3.831], [10.487, 5.103, 9.224], [2.399, 6.785, 3.367], [6.253, 2.886, 0.508], [3.194, 2.049, 3.769], [2.694, 7.572, 5.847], [8.893, 1.575, 1.437], [9.722, 10.663, 9.857], [7.332, 4.825, 5.032], [3.812, 1.667, 1.204], [2.12, 4.522, 5.686], [8.359, 6.195, 7.685], [4.55, 2.069, 9.029], [0.734, 0.972, 2.581], [10.006, 4.008, 1.229], [1.789, 3.642, 2.035], [9.963, 3.836, 6.868], [4.269, 10.277, 10.265], [3.767, 9.093, 7.841], [4.823, 9.038, 5.221], [0.682, 1.934, 5.078], [3.602, 0.694, 6.536], [6.771, 0.521, 9.511], [9.243, 0.502, 4.505], [7.565, 2.37, 6.44], [1.654, 10.011, 0.873]], "Sn": [[9.289, 8.282, 2.888], [2.594, 9.071, 9.678], [4.003, 6.886, 7.327], [1.21, 6.198, 4.901], [8.226, 3.282, 0.489], [10.507, 6.873, 10.237], [2.763, 2.456, 5.724], [5.763, 5.189, 1.671], [10.657, 0.415, 0.776], [6.266, 3.095, 4.814], [10.714, 10.164, 8.136], [5.057, 8.879, 1.066], [3.323, 5.68, 10.271], [8.751, 5.096, 3.56], [3.005, 9.657, 5.992], [8.675, 4.312, 8.335], [9.478, 7.391, 6.514], [2.817, 0.382, 2.426], [7.807, 0.453, 2.765], [0.373, 10.692, 4.482], [9.48, 2.212, 5.775], [7.008, 6.706, 9.513]]}}, "structure_relaxed_by_dft": {"cubic_cell_side_angstrom": 10.76, "positions_angstrom": {"Ga": [[5.465, 1.265, 0.149], [3.567, 3.275, 2.355], [7.818, 1.178, 8.019], [5.025, 3.569, 7.933], [0.882, 4.019, 0.407], [6.699, 6.016, 6.417]], "In": [[6.843, 9.396, 5.517], [2.41, 1.911, 9.421], [1.144, 4.529, 7.685], [1.654, 7.942, 1.841], [7.927, 9.732, 10.458], [4.963, 0.059, 8.176], [4.321, 7.332, 4.059], [0.198, 3.004, 3.094]], "O": [[6.696, 10.656, 7.07], [8.024, 5.071, 10.172], [0.613, 8.454, 9.311], [2.164, 4.005, 9.776], [6.424, 1.377, 3.852], [1.756, 10.738, 8.844], [0.433, 6.37, 6.796], [1.419, 6.025, 0.348], [8.468, 2.574, 9.288], [0.738, 2.021, 10.69], [0.282, 9.15, 3.203], [6.613, 4.493, 7.791], [1.902, 2.603, 7.513], [6.332, 10.627, 1.298], [9.002, 3.049, 3.952], [3.896, 4.996, 8.216], [2.722, 7.038, 8.849], [9.064, 9.879, 1.543], [7.612, 9.367, 3.59], [3.344, 7.82, 0.404], [3.878, 9.44, 2.512], [10.423, 7.491, 1.36], [3.879, 4.708, 1.166], [9.186, 9.087, 7.356], [8.7, 7.734, 9.896], [9.603, 0.962, 7.365], [4.949, 6.117, 5.673], [7.614, 7.479, 5.611], [5.451, 5.864, 10.472], [5.923, 7.202, 7.862], [5.37, 7.106, 2.275], [4.722, 3.082, 6.126], [5.073, 4.038, 3.317], [7.48, 4.318, 2.141], [6.352, 8.388, 10.439], [2.335, 10.36, 4.231], [8.102, 6.718, 2.683], [0.916, 9.864, 6.307], [10.138, 7.324, 4.627], [10.716, 4.985, 3.858], [10.469, 5.067, 9.228], [2.401, 6.758, 3.356], [6.223, 2.903, 0.502], [3.198, 2.035, 3.759], [2.67, 7.559, 5.836], [8.855, 1.571, 1.43], [9.693, 10.651, 9.823], [7.326, 4.811, 5.024], [3.792, 1.663, 1.184], [2.137, 4.519, 5.67], [8.352, 6.186, 7.682], [4.551, 2.059, 9.02], [0.73, 0.971, 2.572], [9.971, 4.017, 1.247], [1.781, 3.639, 2.028], [9.947, 3.831, 6.853], [4.245, 10.258, 10.25], [3.759, 9.065, 7.827], [4.816, 9.013, 5.208], [0.686, 1.925, 5.07], [3.598, 0.695, 6.518], [6.751, 0.523, 9.505], [9.212, 0.491, 4.493], [7.539, 2.37, 6.432], [1.648, 9.986, 0.853]], "Sn": [[9.27, 8.26, 2.884], [2.579, 9.049, 9.65], [3.99, 6.874, 7.3], [1.216, 6.191, 4.899], [8.202, 3.281, 0.494], [10.477, 6.851, 10.223], [2.756, 2.457, 5.711], [5.752, 5.167, 1.652], [10.626, 0.415, 0.773], [6.247, 3.088, 4.804], [10.688, 10.146, 8.115], [5.045, 8.86, 1.052], [3.321, 5.674, 10.241], [8.73, 5.081, 3.547], [3.001, 9.634, 5.975], [8.664, 4.299, 8.324], [9.46, 7.381, 6.504], [2.807, 0.38, 2.419], [7.784, 0.449, 2.766], [0.371, 10.663, 4.473], [9.456, 2.21, 5.761], [6.998, 6.692, 9.478]]}}, "run_times": ["r²SCAN response to a field in our DFT code, 4 runs (96 to 104 atoms): 30 to 35 s each on one H100."]}